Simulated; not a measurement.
{"formula": "CsHSi2O5", "space_group": "Pnma", "property": "Seebeck coefficient against doping and temperature", "of": {"carriers": "holes"}, "method": {"name": "Boltzmann equation at a constant relaxation time, on r²SCAN's bands with spin–orbit coupling", "program": "The DFT code and BoltzTraP2 26.3.1", "known_error": "In our only tests with gaps over 1 eV in r²SCAN, on three oxides and TiCoSb, whose gaps reach 2.2 eV, it fell short of all 14 measured coefficients, typically by a third. Our checks add no k-points between the lines that a note describes, so a value can occasionally be off by several times what they show, above all where many bands cross near an edge, as in a supercell."}, "notes": ["Each mass is that of one parabolic band with as many holes and the same conductivity or Seebeck coefficient.", "The values without an axis are for grains of all orientations side by side.", "While one sign of carrier conducts, the coefficient depends on how the relaxation time changes with energy, and not on its length. The second set of values has scattering in proportion to the density of states, which in doped crystals missed measurements by more, nearly always falling short, and sometimes had the wrong sign.", "Doping only moves the Fermi level in the static crystal's bands, which is crude at 10²¹ per cm³. Phonon drag and polarons are left out, and whether the crystal can be so doped or so heated isn't calculated.", "The remaining notes are on the crystal's structure and ground state.", "The gap in r²SCAN is typically 20 to 30% too narrow, by our tests."], "caution": "Some of these results are doubtful; see the notes after them.", "values": {"net_doping_per_cm3": [1e+18, 1e+19, 1e+20, 1e+21], "seebeck_coefficient_microvolt_per_K": {"300 K": [747, 549, 350, 154], "600 K": [813, 615, 416, 220], "900 K": [847, 649, 451, 253]}, "seebeck_coefficient_with_scattering_by_density_of_states_microvolt_per_K": {"300 K": [711, 513, 315, 125], "600 K": [795, 597, 399, 205], "900 K": [840, 641, 443, 247]}, "seebeck_coefficient_by_axis_microvolt_per_K": {"a": {"300 K": [783, 584, 386, 193], "600 K": [856, 657, 459, 263], "900 K": [881, 682, 484, 285]}, "b": {"300 K": [747, 548, 350, 158], "600 K": [818, 620, 422, 226], "900 K": [858, 659, 461, 264]}, "c": {"300 K": [742, 543, 345, 146], "600 K": [802, 603, 405, 207], "900 K": [null, null, null, null]}}, "conductivity_over_relaxation_time_1e18_per_ohm_m_s": {"300 K": [0.0035, 0.035, 0.34, 2.9], "600 K": [0.002, 0.02, 0.2, 1.8], "900 K": [0.0014, 0.014, 0.14, 1.4]}, "conductivity_over_relaxation_time_by_axis_1e18_per_ohm_m_s": {"a": {"300 K": [0.0011, 0.011, 0.11, 1.0], "600 K": [0.00088, 0.0088, 0.088, 0.85], "900 K": [0.00077, 0.0077, 0.077, 0.75]}, "b": {"300 K": [0.0021, 0.021, 0.21, 1.7], "600 K": [0.0012, 0.012, 0.12, 1.1], "900 K": [0.00092, 0.0092, 0.091, 0.87]}, "c": {"300 K": [0.0073, 0.073, 0.71, 5.9], "600 K": [0.0038, 0.038, 0.38, 3.4], "900 K": [null, null, null, null]}}, "fermi_level_below_the_valence_band_top_eV": {"300 K": [-0.18, -0.12, -0.06, 0.01], "600 K": [-0.41, -0.29, -0.17, -0.04], "900 K": [-0.65, -0.47, -0.29, -0.11]}, "conductivity_mass_in_electron_masses": {"300 K": [8.1, 8.1, 8.2, 9.7], "600 K": [14, 14, 14, 16], "900 K": [20, 20, 20, 21]}, "seebeck_mass_in_electron_masses": {"300 K": [7.1, 7.1, 7.1, 6.4], "600 K": [5.9, 5.9, 5.9, 5.7], "900 K": [5.2, 5.2, 5.1, 5.0]}, "highest_power_factor_over_relaxation_time_1e10_W_per_m_K2_s": {"300 K": 7.3, "600 K": 8.7, "900 K": 8.6}, "doping_at_that_power_factor_per_cm3": {"300 K": 6e+20, "600 K": 1e+21, "900 K": 1e+21}, "seebeck_coefficient_at_that_power_factor_microvolt_per_K": {"300 K": 193, "600 K": 220, "900 K": 253}, "gap_of_these_bands_eV": 5.53}, "structure": {"cell": {"a": 4.984, "b": 8.84, "c": 12.866}, "sites": [["Cs", "4c", 0.0721, 0.25, 0.4436], ["H", "4a", 0, 0, 0], ["Si", "8d", 0.027, 0.5701, 0.1818], ["O", "4c", 0.4508, 0.25, 0.6556], ["O", "8d", 0.1036, 0.027, 0.0822], ["O", "8d", 0.221, 0.532, 0.2808]], "relaxed_in": "r²SCAN", "starting_structure": "a calculated one from the Materials Project"}, "ground_state": {"method": "r²SCAN", "program": "dft", "energy_above_hull_meV_per_atom": 0, "magnetic_order": "none"}, "notes_on_the_results": {"notes": ["The holes are so heavy that they may hop rather than move in bands, which the calculation assumes.", "The bands have a gap of 5.53 eV, against a gap of 5.53 eV without spin–orbit coupling.", "The sums count the calculated bands' states within 1.2 eV of the band edges, with BoltzTraP2's limit on the Fermi function's argument (fd._FD_XMAX) set to 60. For the second set, our script finds the mean squared velocity at each energy in bins of 0.005 meV, on up to eight randomly shifted k-meshes.", "BoltzTraP2 interpolated the bands from 369 k-points that symmetry leaves distinct, and misses further points near the edges by about 1 meV. The crystal's lattice planes lie up to 12.9 Å apart, so each k-point near a band edge was put on a line of 16 across the zone, at right angles to those planes. As a check, the sums were repeated with lines of half as many, and with a Fourier series that is smoother from one line to the next, each time with other random shifts. That changes the given tables of Seebeck coefficients and conductivities by 5% or less, with a coefficient's size taken as at least 86 μV/K and at most 500. Any that it changes by over 5%, or doesn't give, is null, as is an axis's coefficient wherever its conductivity is. So is any mass or power factor that rests on one, or itself changes by over 10%, or whose best doping isn't settled.", "The highest power factor is sought among the dopings of 10¹⁷ to 10²¹ per cm³ that give the coefficient the carriers' own sign, and leave the Fermi level within 0.5 eV of the gap. At 600 and 900 K it is still rising at one of those limits."]}, "run_times": {"this_property": ["r²SCAN+SOC single point with band energies, 3 runs (36 atoms, 24 k-points): from 38 s (bands at 29 k-points) to 74 s (bands at 59 k-points) on 16 vCPUs (Intel Xeon), summing to 2.8 min.", "r²SCAN+SOC single point with band energies, 2 runs (36 atoms, 24 k-points): 2.1 min (bands at 147 k-points) and 4.9 min (bands at 146 k-points) on 16 vCPUs (Intel Xeon).", "BoltzTraP2, band interpolation and Boltzmann transport, 3 runs (36 atoms, 18 bands): from 17 s (199 irreducible k-points) to 22 s (369 irreducible k-points) on 4 vCPUs (AMD EPYC), summing to 60 s.", "Together these used 2.7 vCPU-hours."]}}